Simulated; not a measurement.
{"property": "migration barrier of a dopant or an impurity", "host": "ZrO2", "host_structure": "tetragonal", "guest": "N", "defect": "interstitial N", "charge": 3, "unpaired_electrons": 0, "choice_of_charge": "A rough first look in r²SCAN tried the charges +3, +1, −1 and −3. This one was taken as the lowest of those over part of the gap. It needn't be the stable one at a given Fermi level.", "definition": "The highest point of the lowest path that was found on which the guest can travel without end in at least one direction, counted from the defect's lowest form (a form is a relaxed local minimum), at a fixed charge and spin. As for diffusion in equilibrium, the path needn't pass through that form, though a guest that starts there has to get out of it first. The guest may take a host atom's site while that atom stays beside it (within 3.3 Å for the lowest form, unless the path has a lower one, and about 4.7 Å on the way, or 0.3 Å more in the larger cell). It leaves out the energy to form the defect, and any trapping at others.", "method": "Plane-wave PAW DFT in our DFT code, on the host's r²SCAN lattice, with the supercell fixed and all atoms free. Forms were relaxed from many starts and joined by climbing-image elastic bands, in r²SCAN at 420 eV, in 96 sites with one mean-value k-point. The search then went on from its low forms and hops in 216 sites with the Γ point. In all it took 112 relaxations and 112 bands in r²SCAN. r²SCAN's barrier is from single points on the deciding structures, at 520 eV with one mean-value k-point. HSE06's adds to each of those the change from r²SCAN to HSE06 in the 96-site cell, where both relaxed the forms and the bands. HSE06 had no search of its own. The barrier has no spin polarisation. Single points at 420 eV, with the searches' k-points, then tested the lowest form and the highest saddle against r²SCAN's triplet and, if that lay under 2.5 eV above, against a start with opposite spins. Warnings about magnetism can come from those. A charged cell has a uniform background, and no correction, which would nearly cancel in a barrier. There is no zero-point, thermal, spin–orbit or added dispersion term.", "known_errors": "Against measured barriers of interstitials, r²SCAN missed 13 in covalent semiconductors, mostly silicon, by 0.11 eV on average (at worst 0.75 too low); 5 of H, Li and He in TiO₂, SnO₂ and In₂O₃ by 0.42 eV on average (at worst 1.15 too low); and 10 loosely measured ones, most in nitrides, by 0.43 eV on average (at worst 1.15 too low). HSE06 did about as well. None was of a halogen or in HfO₂, ZrO₂ or Al₂O₃, and a measured barrier can include trapping or be along a harder direction. The search can miss a lower form or path. A second one, with other random starts and twice the effort, moved 3 of 97 barriers by over 0.1 eV. VASP, on the same structures, came within 0.02 eV of 18 r²SCAN barriers of closed-shell defects in hosts with a gap, on average, and 0.11 at worst.", "doubts": ["Some of these results are doubtful; see the notes after them."], "migration_barrier_eV": {"r2SCAN": 0.93, "HSE06": 1.01}, "r2SCAN_barrier_is_for_travel": "in all three dimensions", "directions": {"about": "These are r²SCAN's as relaxed, and those by extent count from form A. Directions and planes are in the conventional cell, and stand for their equivalents, which together may span more dimensions than one path does. All but the lowest had a lighter search, and so are upper bounds.", "r2SCAN_barriers_by_extent_of_travel_eV": {"in all three dimensions": 0.93}}, "path": {"about": "Structures and energies here are r²SCAN's as relaxed, before the final single points, and energies count from form A. A letter stands for all of a form's copies by symmetry, and a hop may be taken either way. Up to five of the lowest forms are listed, with those on the path. Other atoms than those named may lie well off their sites.", "forms": {"A": {"r2SCAN_energy_eV": 0.0, "is": "N between the sites. Nearest to the guest are 2 O at 1.24 to 1.25 Å."}, "B": {"r2SCAN_energy_eV": 0.53, "is": "N between the sites. Nearest to the guest are 3 O at 1.41 to 1.43 Å."}, "C": {"r2SCAN_energy_eV": 0.54, "is": "N between the sites. Nearest to the guest are 3 O at 1.39 to 1.42 Å."}, "D": {"r2SCAN_energy_eV": 0.55, "is": "N between the sites. Nearest to the guest are 2 O at 1.23 to 1.27 Å."}, "E": {"r2SCAN_energy_eV": 0.63, "is": "N between the sites. Nearest to the guest are 2 O at 1.28 to 1.30 Å."}}, "hops": [{"hop": 1, "between": ["A", "A"], "largest_moves": "O by 0.7 Å, O by 0.7 Å and N by 0.7 Å", "r2SCAN_energies_along_it_eV": [0.0, 0.14, 0.93, 0.76, 0.12, 0.0], "is_the_highest": true}, {"hop": 2, "between": ["C", "A"], "largest_moves": "O by 0.9 Å and N by 0.7 Å", "r2SCAN_energies_along_it_eV": [0.54, 0.86, 0.6, 0.07, 0.0]}, {"hop": 3, "between": ["C", "C"], "largest_moves": "O by 1.0 Å and N by 0.9 Å", "r2SCAN_energies_along_it_eV": [0.54, 0.72, 0.63, 0.65, 0.54]}], "a_sequence_of_hops_that_repeats": [1, 2, 3, 2], "at_the_highest_saddle": "Nearest to the guest are 2 O at 1.26 to 1.27 Å.", "in_HSE06": "Its value is from another path than this one, which comes close in r²SCAN."}, "r2SCAN_as_relaxed_by_sites_in_the_supercell_eV": {"96": 0.84, "216": 0.93, "96, for the larger cell's form and saddle": 0.84}, "structures": {"about": "The cells are the host's r²SCAN ones. The atoms are those within 4.5 Å of the guest, in Å from it, as r²SCAN relaxed them. The saddle needn't lie beside the lowest form.", "space_group": "P4_2/nmc (137)", "conventional_cell_ang": [[3.601, 0.0, 0.0], [0.0, 3.601, 0.0], [0.0, 0.0, 5.227]], "supercell_ang": [[10.803, 0.0, 10.454], [0.0, 10.803, 10.454], [-10.803, 0.0, 10.454]], "lowest_form": ["N 0.00 0.00 0.00", "O -1.23 -0.12 -0.07", "O 0.47 0.81 -0.82", "Zr 1.01 -1.09 1.53", "O 0.79 0.96 2.07", "O 0.49 -2.43 -0.32", "O 2.51 -0.74 0.15", "Zr -1.50 1.23 -1.88", "O -0.96 -0.96 2.57", "O -1.05 2.73 -0.03", "O -1.31 -0.78 -2.51", "Zr 0.67 2.91 1.20", "Zr 2.68 1.00 -1.50", "Zr -1.18 -2.70 -1.62", "O 2.20 -0.73 -2.46", "O 0.32 1.11 -3.22", "O -3.12 1.25 -0.63", "Zr -3.11 -0.88 1.18", "O 2.40 2.56 0.06", "O -2.73 0.95 2.01", "O -2.87 -2.34 -0.45", "Zr 2.40 -2.57 -1.45", "O 0.84 -2.90 2.37", "Zr -1.11 0.94 3.63", "O 2.56 -0.91 2.83", "O -1.00 2.78 2.66", "O 0.52 -2.59 -3.05", "Zr -2.97 2.78 1.01", "Zr 0.60 -0.75 -4.10", "O -1.37 3.05 -2.71", "O 2.43 2.75 -2.56"], "highest_saddle": ["N 0.00 0.00 0.00", "O -0.91 0.85 -0.22", "O 0.15 -0.81 -0.97", "Zr -1.18 -1.43 1.30", "O 2.38 0.62 -0.26", "O 0.82 -1.35 1.95", "Zr 1.00 1.04 -2.09", "O -1.08 0.44 2.48", "O 0.78 2.64 -0.78", "O -2.68 -0.98 -0.56", "O 0.73 2.33 1.84", "Zr 2.70 -1.07 1.01", "O -0.95 -2.94 -0.08", "O -0.97 0.92 -2.80", "Zr -1.02 2.81 0.91", "Zr -2.83 0.78 -1.80", "O 0.91 -0.85 -3.32", "O 2.57 0.62 2.44", "O 2.32 -2.75 -0.14", "Zr 0.84 -3.04 -1.74", "Zr 0.76 0.72 3.48", "Zr 2.56 2.52 0.83", "O -2.65 2.57 -0.68", "O -3.01 -1.28 2.09", "O -0.94 -2.71 -2.71", "O -1.08 -2.97 2.60", "O 2.81 0.90 -2.92", "O -2.75 2.53 1.94", "Zr -2.75 -2.83 -1.66", "O -2.75 -0.94 -3.25", "O 0.90 2.60 -3.42"]}, "notes_on_the_results": {"doubts": ["The lowest form's or the saddle's largest moves, in the smaller cell and then in HSE06, add up to over 0.8 Å, so HSE06's value is less sure."]}, "warnings_in_any_run_including_those_set_aside": {"cutoff_below_recommended": "The cutoff of 420 eV is below the recommended 500 eV.", "changed_spin": "The magnetic moment of an atom or the cell changed by 0.2 Bohr magnetons between two SCF runs.", "neb_end_point": "The first end point has a residual force of 0.0869 eV/Å, so the barrier from this end point is underestimated.", "lost_moment": "An atom or the cell lost its initial magnetic moment."}, "run_times": ["a first look at one charge, with several r²SCAN relaxations side by side, in our DFT code (97 atoms): 529 s on 16 vCPUs (AMD EPYC).", "a stretch of the search, which is many r²SCAN relaxations and elastic bands, in our DFT code, 5 runs (97 to 217 atoms): 3,067 to 7,325 s each on 16 vCPUs (AMD EPYC).", "r²SCAN single point, in our DFT code, 2 runs (97 atoms): 21 to 23 s each on 16 vCPUs (AMD EPYC).", "r²SCAN single point, at the higher cutoff and on the finer mesh, in our DFT code, 6 runs (217 atoms): 43 to 71 s each on 16 vCPUs (AMD EPYC).", "relaxations in r²SCAN and then in HSE06, in our DFT code (97 atoms): 131 s on 16 vCPUs (AMD EPYC).", "elastic bands in r²SCAN and then in HSE06, with their ends' relaxations, in our DFT code, 5 runs (97 atoms): 546 to 1,254 s each on 16 vCPUs (AMD EPYC).", "HSE06 single point, in our DFT code (97 atoms): 67 s on 16 vCPUs (AMD EPYC).", "r²SCAN single points that test a closed shell against spin-polarised states, in our DFT code (217 atoms): 260 s on 16 vCPUs (AMD EPYC).", "r²SCAN and HSE06 single points that test a closed shell against spin-polarised states, in our DFT code, 2 runs (97 atoms): 218 to 440 s each on 16 vCPUs (AMD EPYC)."]}